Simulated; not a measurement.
{"formula": "Cu2CdGeSe2S2", "space_group": "Fmm2", "property": "point defect", "of": {"defect": "Se vacancy"}, "method": {"name": "DD-RSH-CAM supercell at one k-point, with the atoms held where r²SCAN left them after a search in PBEsol, and corrected for its size", "program": "VASP 6.6.1, with our DFT code for the band gap and the permittivities, and pydefect 0.10.1 for the correction", "known_error": "Seven anion vacancies' levels were 0.2 eV from measured ones on average."}, "notes": ["Those differ slightly, which adds to the error of any difference between the runs, and can by itself fail a check.", "The remaining notes are on the crystal's structure and ground state.", "r²SCAN puts Cu's and Ag's filled d levels too high, so such a compound's gap is typically 0.6 to 1.1 eV too narrow, and can close."], "caution": "Some of these results are doubtful; see the notes after them.", "structure": {"cell": {"a": 7.944, "b": 7.976, "c": 10.792}, "sites": [["Cu", "8b", 0.25, 0.25, 0], ["Cd", "4a", 0, 0, 0.228], ["Ge", "4a", 0, 0, 0.7329], ["Se", "8c", 0, 0.2324, 0.8714], ["S", "8d", 0.2248, 0, 0.6024]], "relaxed_in": "r²SCAN", "starting_structure": "a calculated one from the Open Quantum Materials Database"}, "values": {"host_band_gap_eV": 1.6, "stable_charges": [0], "further_charges_may_be_stable": true, "transition_levels": []}, "ground_state": {"method": "r²SCAN", "program": "our DFT code", "energy_above_hull_meV_per_atom": 16, "magnetic_order": "none"}, "notes_on_the_results": {"notes": ["Charges from +2 to 0 were calculated, in a supercell of 48 atoms whose images lie 10.4 Å apart. There, at one mean-value k-point, away from Γ, VASP relaxed six defect structures with PBEsol, and then, with r²SCAN, the best at each charge that the defect held. A relaxation stops, often at its first step in the second functional, once it is predicted to gain under 4 meV more in the first or 8 meV in the second, and that gain is counted. One that runs out of steps may have up to 50 meV left. The size correction (after Kumagai and Oba) uses a static permittivity of 11.3 to 11.8 by axis, from our DFT code's perturbation theory with r²SCAN. That functional gives this crystal a direct gap of only 0.48 eV, so the permittivity is a rough one, from a coarse k-mesh that avoids the points of high symmetry.", "VASP then ran DD-RSH-CAM on one of the defect's structures and on the perfect cell, with the atoms held. Those are the states that were stable in r²SCAN or might become so, and the hybrid hasn't tested any other charge. The valence-band top is the perfect cell's highest level, moved by r²SCAN's step from its k-point to the true top, and the gap of 1.6 eV is DD-RSH-CAM's by our DFT code. DD-RSH-CAM's share of exact exchange falls from 100% at short range to 10% at long range, which is the inverse of the crystal's electronic permittivity, and is half way between at 0.4 Å. In our tests DD-RSH-CAM gives Cu₂O its measured gap, but makes those of CuCl, CuBr and CuI 0.5 to 0.8 eV too wide.", "The defect is neutral at every Fermi level, with no level found in the gap. No positive state was found to be stable in the gap. No negative state was found to be stable in the gap.", "Counting from the valence-band top, the study from r²SCAN's energies, in HSE06's gap of 1.2 eV, has no level in the gap.", "At a charge of 0, its nearest Ge (at first 2.38 Å away) moves about 0.35 Å inwards, its 2 nearest Cu (at first 2.43 Å away) move about 0.5 Å outwards, and its nearest Cd (at first 2.64 Å away) moves about 0.5 Å inwards.", "No run was made at a negative charge, since the search stops where PBEsol shows no level of the defect's own for more electrons, so such a state isn't ruled out."]}, "run_times": {"this_property": ["Our DFT code, r²SCAN DFPT permittivity and Born charges with their ground state (8 atoms, 245 k-points, further k-points of its own for the field's response): 65 s on 16 vCPUs (AMD EPYC).", "Our DFT code, RPA@r²SCAN dielectric matrix at one q-point with its ground state (8 atoms, 4 k-points, 713 empty bands, 150 eV screening cutoff): 19 s on 16 vCPUs (Intel Xeon).", "Our DFT code, DD-RSH-CAM single point (8 atoms, 5×5×5 k-mesh): 2.4 min on 16 vCPUs (Intel Xeon).", "Our DFT code, DD-RSH-CAM's screened stand-in single point with band energies (8 atoms, 5×5×5 k-mesh, bands at 2 k-points): 2.1 min on 16 vCPUs (Intel Xeon).", "Our DFT code, r²SCAN single point (8 atoms, 4×4×4 k-mesh): 10 s on 4 vCPUs (Intel Xeon).", "Our DFT code, HSE06 single point with band energies (8 atoms, 5×5×5 k-mesh, bands at 2 k-points): 1.7 min on 16 vCPUs (Intel Xeon).", "Our DFT code, r²SCAN single point with band energies (8 atoms, 5×5×5 k-mesh, bands at 4 k-points): 13 s on 4 vCPUs (Intel Xeon).", "Our DFT code, r²SCAN DFPT permittivity and Born charges with their ground state (8 atoms, 4×4×4 k-mesh): 14 min on 4 vCPUs (Intel Xeon).", "Our DFT code, r²SCAN DFPT Γ-point phonons with their ground state (8 atoms, 4×4×4 k-mesh): 67 s on 16 vCPUs (Intel Xeon).", "pydefect, finite-size charge corrections, 3 runs: 2 to 3 s each on 4 vCPUs, summing to 7 s.", "Its runs, timed or not, include those on the perfect crystal, and the semilocal search for the defect's structures."]}}